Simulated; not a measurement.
{"material": "amorphous Be₀.₉P₀.₁O₁.₁₅ on 4H-SiC", "family": "amorphous insulators on GaN and silicon carbide", "design": {"channel": "4H-SiC", "host": "Be", "guest": "P", "share": 0.1, "nitrogen": 0}, "what": "one periodic stack of amorphous Be₀.₉P₀.₁O₁.₁₅ and 4H-SiC(0001), with two interfaces", "formula": "Be56C120H24O83P6Si120", "method": "Quenched from the melt with the learned potential PET-MAD, and partly relaxed in r²SCAN with the channel's inner planes held. The barriers use this stack's line-up, HSE06 edges for the channel, and dielectric-dependent PBE0 edges for the vibrating glass. The channel is two mirrored halves, whose backs are capped with hydrogen and face each other across a gap.", "check_against_measurements": {"summary": "Barriers for holes were compared with 18 photoemission values from three groups, mostly of simple oxides on GaN. A change of insulator within one group's values was 0.63 eV off, against 1.03 eV for predicting no change, but among the metal oxides alone it was hardly better than predicting no change. Barriers for electrons failed the same check (1.6 eV off, no better than no change), and oxynitrides, the interface's own dipole and the other properties are unchecked.", "properties": {"barrier for holes": {"bar": "missed, with an error in a change of 0.63 eV, where 0.5 was allowed and predicting no change gives 1.03", "least_change_taken_as_resolved": "0.65 eV"}}, "failed": {"barrier for electrons": "an error in a change of 1.63 eV, against a bar of 0.50 and 1.60 for predicting no change"}}, "known_limit": "Against 12 measured cases on GaN and SiC, ten of this method's conduction edges were within about 0.8 eV, as often high as low. MgO's was about 3 eV too low, and that of an oxide of Al and Ti 1.5 eV too high. So a change in the barrier for electrons between insulators was no better than predicting none.", "caveats": ["By our own rule, a cell is partly crystallised if its cations' strongest Bragg peak is over half a perfect crystal's. Glassy ones have 0.15 to 0.4 of it, and some lie between.", "The hybrid's gaps of these glasses can miss those of real films by about 2 eV either way. Silica's is 9.9 eV against a measured 8.9 (Afanas'ev and Stesmans, 2000), and MgO's barriers on GaN are 2.3 eV for holes and 0.1 for electrons, against a measured 1.2 and 2.8 (Supardan and colleagues, 2019)."], "quench_ps": 14.7, "partly_crystallised": false, "strongest_bragg_peak_of_the_cations": 0.175, "barriers_ev": {"electrons": 3.701, "holes": 1.804}, "r2scan_gap_at_one_k_point_ev": 2.122, "largest_force_left_ev_angstrom": 0.09, "structure_from_learned_potential": {"lattice_angstrom": [[9.228, 5.328, 0.0], [-9.228, 5.328, 0.0], [0.0, 0.0, 44.797]], "sites_fractional": [["Si", 0.9996, 0.5042, 0.61], ["Si", 0.1645, 0.8404, 0.6137], ["Si", 0.9968, 0.9992, 0.6118], ["Si", 0.1754, 0.3415, 0.6131], ["Si", 0.3376, 0.6692, 0.6125], ["Si", 0.3354, 0.1704, 0.612], ["Si", 0.5029, 0.5034, 0.6121], ["Si", 0.6657, 0.8369, 0.6126], ["Si", 0.5025, 0.0066, 0.6113], ["Si", 0.6707, 0.3392, 0.6094], ["Si", 0.8339, 0.6681, 0.6091], ["Si", 0.8387, 0.1688, 0.6126], ["C", 0.1696, 0.6722, 0.5998], ["C", 0.3337, 0.0033, 0.5984], ["C", 0.1666, 0.1692, 0.5991], ["C", 0.3369, 0.5048, 0.5972], ["C", 0.4998, 0.8372, 0.5981], ["C", 0.5018, 0.3355, 0.5974], ["C", 0.6676, 0.6704, 0.5982], ["C", 0.8328, 0.001, 0.5976], ["C", 0.6716, 0.1713, 0.5981], ["C", 0.8352, 0.5032, 0.5952], ["C", 0.9995, 0.8356, 0.5971], ["C", 0.0052, 0.3383, 0.599], ["Si", 0.1675, 0.668, 0.5562], ["Si", 0.3331, 0.0004, 0.5559], ["Si", 0.1665, 0.1673, 0.5561], ["Si", 0.3337, 0.5008, 0.5555], ["Si", 0.4997, 0.8337, 0.5557], ["Si", 0.5, 0.3335, 0.5553], ["Si", 0.6665, 0.6674, 0.5556], ["Si", 0.833, 0.9998, 0.5557], ["Si", 0.6676, 0.1671, 0.5555], ["Si", 0.8335, 0.5004, 0.5541], ["Si", 1.0, 0.8339, 0.5553], ["Si", 0.0013, 0.334, 0.5559], ["C", 0.1667, 0.5, 0.5416], ["C", 0.3333, 0.8333, 0.5416], ["C", 0.1667, 1.0, 0.5416], ["C", 0.3333, 0.3333, 0.5416], ["C", 0.5, 0.6667, 0.5416], ["C", 0.5, 0.1667, 0.5416], ["C", 0.6667, 0.5, 0.5416], ["C", 0.8333, 0.8333, 0.5416], ["C", 0.6667, 1.0, 0.5416], ["C", 0.8333, 0.3333, 0.5416], ["C", 0.0, 0.6667, 0.5416], ["C", 0.0, 0.1667, 0.5416], ["Si", 0.1667, 0.5, 0.4993], ["Si", 0.3333, 0.8333, 0.4993], ["Si", 0.1667, 1.0, 0.4993], ["Si", 0.3333, 0.3333, 0.4993], ["Si", 0.5, 0.6667, 0.4993], ["Si", 0.5, 0.1667, 0.4993], ["Si", 0.6667, 0.5, 0.4993], ["Si", 0.8333, 0.8333, 0.4993], ["Si", 0.6667, 1.0, 0.4993], ["Si", 0.8333, 0.3333, 0.4993], ["Si", 0.0, 0.6667, 0.4993], ["Si", 0.0, 0.1667, 0.4993], ["C", 0.1667, 0.6667, 0.4853], ["C", 0.3333, 0.0, 0.4853], ["C", 0.1667, 0.1667, 0.4853], ["C", 0.3333, 0.5, 0.4853], ["C", 0.5, 0.8333, 0.4853], ["C", 0.5, 0.3333, 0.4853], ["C", 0.6667, 0.6667, 0.4853], ["C", 0.8333, 0.0, 0.4853], ["C", 0.6667, 0.1667, 0.4853], ["C", 0.8333, 0.5, 0.4853], ["C", 0.0, 0.8333, 0.4853], ["C", 0.0, 0.3333, 0.4853], ["Si", 0.1667, 0.6667, 0.4431], ["Si", 0.3333, 0.0, 0.4431], ["Si", 0.1667, 0.1667, 0.4431], ["Si", 0.3333, 0.5, 0.4431], ["Si", 0.5, 0.8333, 0.4431], ["Si", 0.5, 0.3333, 0.4431], ["Si", 0.6667, 0.6667, 0.4431], ["Si", 0.8333, 0.0, 0.4431], ["Si", 0.6667, 0.1667, 0.4431], ["Si", 0.8333, 0.5, 0.4431], ["Si", 0.0, 0.8333, 0.4431], ["Si", 0.0, 0.3333, 0.4431], ["C", 1.0, 0.5, 0.4292], ["C", 0.1667, 0.8333, 0.4292], ["C", 0.0, 0.0, 0.4292], ["C", 0.1667, 0.3333, 0.4292], ["C", 0.3333, 0.6667, 0.4292], ["C", 0.3333, 0.1667, 0.4292], ["C", 0.5, 0.5, 0.4292], ["C", 0.6667, 0.8333, 0.4292], ["C", 0.5, 1.0, 0.4292], ["C", 0.6667, 0.3333, 0.4292], ["C", 0.8333, 0.6667, 0.4292], ["C", 0.8333, 0.1667, 0.4292], ["Si", 1.0, 0.5, 0.3869], ["Si", 0.1667, 0.8333, 0.3869], ["Si", 0.0, 0.0, 0.3869], ["Si", 0.1667, 0.3333, 0.3869], ["Si", 0.3333, 0.6667, 0.3869], ["Si", 0.3333, 0.1667, 0.3869], ["Si", 0.5, 0.5, 0.3869], ["Si", 0.6667, 0.8333, 0.3869], ["Si", 0.5, 1.0, 0.3869], ["Si", 0.6667, 0.3333, 0.3869], ["Si", 0.8333, 0.6667, 0.3869], ["Si", 0.8333, 0.1667, 0.3869], ["C", 0.1667, 0.6667, 0.3728], ["C", 0.3333, 0.0, 0.3728], ["C", 0.1667, 0.1667, 0.3728], ["C", 0.3333, 0.5, 0.3728], ["C", 0.5, 0.8333, 0.3728], ["C", 0.5, 0.3333, 0.3728], ["C", 0.6667, 0.6667, 0.3728], ["C", 0.8333, 0.0, 0.3728], ["C", 0.6667, 0.1667, 0.3728], ["C", 0.8333, 0.5, 0.3728], ["C", 0.0, 0.8333, 0.3728], ["C", 0.0, 0.3333, 0.3728], ["H", 0.1667, 0.6667, 0.349], ["H", 0.3333, 0.0, 0.349], ["H", 0.1667, 0.1667, 0.349], ["H", 0.3333, 0.5, 0.349], ["H", 0.5, 0.8333, 0.349], ["H", 0.5, 0.3333, 0.349], ["H", 0.6667, 0.6667, 0.349], ["H", 0.8333, 0.0, 0.349], ["H", 0.6667, 0.1667, 0.349], ["H", 0.8333, 0.5, 0.349], ["H", 0.0, 0.8333, 0.349], ["H", 0.0, 0.3333, 0.349], ["Si", 0.9955, 0.5, 1.0], ["Si", 0.1625, 0.834, 0.0028], ["Si", 0.9986, 0.0001, 0.0015], ["Si", 0.165, 0.3327, 0.9983], ["Si", 0.3265, 0.665, 0.9988], ["Si", 0.3356, 0.1696, 0.0011], ["Si", 0.4969, 0.5, 0.9998], ["Si", 0.6664, 0.8383, 0.9995], ["Si", 0.4997, 0.0044, 0.0023], ["Si", 0.6644, 0.3382, 0.0008], ["Si", 0.8335, 0.6691, 0.0022], ["Si", 0.8298, 0.1711, 0.9989], ["C", 0.1626, 0.6671, 0.0141], ["C", 0.3304, 0.0002, 0.0146], ["C", 0.1662, 0.1667, 0.0132], ["C", 0.3312, 0.501, 0.0133], ["C", 0.4964, 0.8332, 0.0132], ["C", 0.4976, 0.3359, 0.0153], ["C", 0.6651, 0.6686, 0.013], ["C", 0.8337, 0.0042, 0.0135], ["C", 0.6658, 0.1708, 0.015], ["C", 0.8325, 0.5024, 0.0144], ["C", 0.9979, 0.835, 0.016], ["C", 0.9986, 0.3345, 0.0132], ["Si", 0.1661, 0.6664, 0.0564], ["Si", 0.3329, 0.0002, 0.0569], ["Si", 0.1666, 0.1671, 0.0561], ["Si", 0.3328, 0.5001, 0.0557], ["Si", 0.4992, 0.8327, 0.0559], ["Si", 0.4994, 0.3339, 0.0567], ["Si", 0.666, 0.6668, 0.056], ["Si", 0.8335, 0.0012, 0.056], ["Si", 0.667, 0.1677, 0.0566], ["Si", 0.8333, 0.5001, 0.0566], ["Si", 0.9996, 0.8336, 0.0575], ["Si", 0.9997, 0.3334, 0.0557], ["C", 0.1667, 0.5, 0.0701], ["C", 0.3333, 0.8333, 0.0701], ["C", 0.1667, 1.0, 0.0701], ["C", 0.3333, 0.3333, 0.0701], ["C", 0.5, 0.6667, 0.0701], ["C", 0.5, 0.1667, 0.0701], ["C", 0.6667, 0.5, 0.0701], ["C", 0.8333, 0.8333, 0.0701], ["C", 0.6667, 1.0, 0.0701], ["C", 0.8333, 0.3333, 0.0701], ["C", 0.0, 0.6667, 0.0701], ["C", 0.0, 0.1667, 0.0701], ["Si", 0.1667, 0.5, 0.1124], ["Si", 0.3333, 0.8333, 0.1124], ["Si", 0.1667, 1.0, 0.1124], ["Si", 0.3333, 0.3333, 0.1124], ["Si", 0.5, 0.6667, 0.1124], ["Si", 0.5, 0.1667, 0.1124], ["Si", 0.6667, 0.5, 0.1124], ["Si", 0.8333, 0.8333, 0.1124], ["Si", 0.6667, 1.0, 0.1124], ["Si", 0.8333, 0.3333, 0.1124], ["Si", 0.0, 0.6667, 0.1124], ["Si", 0.0, 0.1667, 0.1124], ["C", 0.1667, 0.6667, 0.1265], ["C", 0.3333, 0.0, 0.1265], ["C", 0.1667, 0.1667, 0.1265], ["C", 0.3333, 0.5, 0.1265], ["C", 0.5, 0.8333, 0.1265], ["C", 0.5, 0.3333, 0.1265], ["C", 0.6667, 0.6667, 0.1265], ["C", 0.8333, 0.0, 0.1265], ["C", 0.6667, 0.1667, 0.1265], ["C", 0.8333, 0.5, 0.1265], ["C", 0.0, 0.8333, 0.1265], ["C", 0.0, 0.3333, 0.1265], ["Si", 0.1667, 0.6667, 0.1686], ["Si", 0.3333, 0.0, 0.1686], ["Si", 0.1667, 0.1667, 0.1686], ["Si", 0.3333, 0.5, 0.1686], ["Si", 0.5, 0.8333, 0.1686], ["Si", 0.5, 0.3333, 0.1686], ["Si", 0.6667, 0.6667, 0.1686], ["Si", 0.8333, 0.0, 0.1686], ["Si", 0.6667, 0.1667, 0.1686], ["Si", 0.8333, 0.5, 0.1686], ["Si", 0.0, 0.8333, 0.1686], ["Si", 0.0, 0.3333, 0.1686], ["C", 1.0, 0.5, 0.1826], ["C", 0.1667, 0.8333, 0.1826], ["C", 0.0, 0.0, 0.1826], ["C", 0.1667, 0.3333, 0.1826], ["C", 0.3333, 0.6667, 0.1826], ["C", 0.3333, 0.1667, 0.1826], ["C", 0.5, 0.5, 0.1826], ["C", 0.6667, 0.8333, 0.1826], ["C", 0.5, 1.0, 0.1826], ["C", 0.6667, 0.3333, 0.1826], ["C", 0.8333, 0.6667, 0.1826], ["C", 0.8333, 0.1667, 0.1826], ["Si", 1.0, 0.5, 0.2248], ["Si", 0.1667, 0.8333, 0.2248], ["Si", 0.0, 0.0, 0.2248], ["Si", 0.1667, 0.3333, 0.2248], ["Si", 0.3333, 0.6667, 0.2248], ["Si", 0.3333, 0.1667, 0.2248], ["Si", 0.5, 0.5, 0.2248], ["Si", 0.6667, 0.8333, 0.2248], ["Si", 0.5, 1.0, 0.2248], ["Si", 0.6667, 0.3333, 0.2248], ["Si", 0.8333, 0.6667, 0.2248], ["Si", 0.8333, 0.1667, 0.2248], ["C", 0.1667, 0.6667, 0.2389], ["C", 0.3333, 0.0, 0.2389], ["C", 0.1667, 0.1667, 0.2389], ["C", 0.3333, 0.5, 0.2389], ["C", 0.5, 0.8333, 0.2389], ["C", 0.5, 0.3333, 0.2389], ["C", 0.6667, 0.6667, 0.2389], ["C", 0.8333, 0.0, 0.2389], ["C", 0.6667, 0.1667, 0.2389], ["C", 0.8333, 0.5, 0.2389], ["C", 0.0, 0.8333, 0.2389], ["C", 0.0, 0.3333, 0.2389], ["H", 0.1667, 0.6667, 0.2628], ["H", 0.3333, 0.0, 0.2628], ["H", 0.1667, 0.1667, 0.2628], ["H", 0.3333, 0.5, 0.2628], ["H", 0.5, 0.8333, 0.2628], ["H", 0.5, 0.3333, 0.2628], ["H", 0.6667, 0.6667, 0.2628], ["H", 0.8333, 0.0, 0.2628], ["H", 0.6667, 0.1667, 0.2628], ["H", 0.8333, 0.5, 0.2628], ["H", 0.0, 0.8333, 0.2628], ["H", 0.0, 0.3333, 0.2628], ["O", 0.4824, 0.6435, 0.8607], ["O", 0.2638, 0.1788, 0.8908], ["O", 0.8764, 0.0786, 0.6967], ["Be", 0.4577, 0.9289, 0.9073], ["Be", 0.3647, 0.3509, 0.6603], ["O", 0.3862, 0.7984, 0.8873], ["Be", 0.7956, 0.5638, 0.7506], ["O", 0.1126, 0.2496, 0.7276], ["O", 0.4144, 0.0685, 0.6949], ["Be", 0.9342, 0.3919, 0.9324], ["P", 0.9607, 0.8483, 0.7319], ["O", 0.698, 0.3686, 0.6465], ["O", 0.9208, 0.2138, 0.7644], ["O", 0.8213, 0.7038, 0.7329], ["O", 0.7227, 0.6482, 0.8403], ["O", 0.9716, 0.5058, 0.6471], ["O", 0.3879, 0.0339, 0.9147], ["Be", 0.9222, 0.6863, 0.896], ["Be", 0.8649, 0.1136, 0.8617], ["Be", 0.4932, 0.2804, 0.8474], ["Be", 0.7605, 0.3732, 0.8224], ["Be", 0.4989, 0.4126, 0.723], ["O", 0.6746, 0.1553, 0.6911], ["O", 0.0992, 0.083, 0.8368], ["O", 0.8032, 0.3628, 0.9125], ["P", 0.4552, 0.6329, 0.7925], ["Be", 0.94, 0.9736, 0.8265], ["O", 0.5898, 0.7607, 0.8089], ["Be", 0.6093, 0.0939, 0.8569], ["Be", 0.8161, 0.7007, 0.8097], ["Be", 0.214, 0.0201, 0.8338], ["Be", 0.4979, 0.1887, 0.9004], ["O", 0.5034, 0.0239, 0.9656], ["Be", 0.0621, 0.8871, 0.7857], ["O", 0.0004, 0.9702, 0.9637], ["Be", 0.5857, 0.2846, 0.7529], ["Be", 0.8958, 0.4522, 0.7164], ["P", 0.5276, 0.0331, 0.6829], ["Be", 0.2191, 0.2353, 0.8195], ["Be", 0.777, 0.3117, 0.8786], ["Be", 0.1502, 0.1866, 0.8669], ["O", 0.9799, 0.9833, 0.6489], ["P", 0.9999, 0.8329, 0.9517], ["Be", 0.7074, 0.4344, 0.9163], ["Be", 0.0574, 0.5482, 0.7645], ["Be", 0.4534, 0.5445, 0.9341], ["O", 0.9269, 0.8573, 0.8048], ["Be", 0.3553, 0.3358, 0.7706], ["O", 0.0264, 0.8838, 0.7001], ["O", 0.6736, 0.8572, 0.9641], ["O", 0.2983, 0.6481, 0.9628], ["O", 0.9235, 0.5223, 0.7467], ["Be", 0.5063, 0.7913, 0.665], ["O", 0.8654, 0.6959, 0.9647], ["O", 0.8318, 0.512, 0.6921], ["Be", 0.0974, 0.2966, 0.7636], ["Be", 0.6846, 0.537, 0.8667], ["O", 0.6511, 0.8391, 0.6487], ["O", 0.3408, 0.1923, 0.6484], ["O", 0.3209, 0.5808, 0.8112], ["Be", 0.1062, 0.3593, 0.8571], ["Be", 0.403, 0.4757, 0.8556], ["O", 0.1128, 0.6324, 0.7941], ["O", 0.4372, 0.6719, 0.7611], ["O", 0.8071, 0.1713, 0.9629], ["O", 0.763, 0.1706, 0.8679], ["O", 0.1474, 0.8577, 0.6488], ["O", 0.5435, 0.1893, 0.8687], ["O", 0.3355, 0.4248, 0.9146], ["Be", 0.5085, 0.3381, 0.9528], ["Be", 0.0934, 0.3907, 0.7186], ["O", 0.3796, 0.427, 0.7411], ["O", 0.2614, 0.4924, 0.7021], ["O", 0.5286, 0.3267, 0.9178], ["O", 0.4373, 0.2418, 0.7691], ["O", 0.1644, 0.3231, 0.9628], ["Be", 0.2689, 0.5141, 0.6684], ["O", 0.0004, 0.8249, 0.9184], ["O", 0.6353, 0.4254, 0.7357], ["O", 0.3644, 0.175, 0.9643], ["Be", 0.3951, 0.3362, 0.8981], ["O", 0.0931, 0.4423, 0.9218], ["O", 0.193, 0.9228, 0.8057], ["O", 0.4935, 0.4904, 0.6478], ["O", 0.0795, 0.4778, 0.8465], ["O", 0.3507, 0.1852, 0.8273], ["Be", 0.1501, 0.5511, 0.948], ["O", 0.8322, 0.3041, 0.8056], ["Be", 0.6195, 0.7095, 0.8406], ["O", 0.3522, 0.6645, 0.65], ["O", 0.8346, 0.6435, 0.6463], ["Be", 0.1707, 0.7851, 0.8629], ["Be", 0.2689, 0.3432, 0.7144], ["Be", 0.8412, 0.2018, 0.6897], ["Be", 0.608, 0.8367, 0.9336], ["Be", 0.4534, 0.2178, 0.8011], ["O", 0.5431, 0.9516, 0.8406], ["O", 0.2164, 0.9431, 0.8649], ["O", 0.6826, 0.2194, 0.759], ["O", 0.8541, 0.159, 0.6481], ["O", 0.1427, 0.8413, 0.9646], ["O", 0.1482, 0.4722, 0.7518], ["O", 0.7586, 0.5787, 0.8989], ["O", 0.0726, 0.8473, 0.7536], ["Be", 0.1858, 0.3711, 0.9298], ["Be", 0.6657, 0.9471, 0.8196], ["O", 0.8079, 0.4351, 0.8546], ["O", 0.808, 0.9775, 0.8403], ["O", 0.2044, 0.2758, 0.7865], ["P", 0.7826, 0.1933, 0.7796], ["O", 0.9374, 0.9708, 0.743], ["Be", 0.9764, 0.5263, 0.8585], ["Be", 0.2616, 0.037, 0.8914], ["P", 0.8338, 0.5066, 0.6595], ["O", 0.3825, 0.3131, 0.6953], ["O", 0.2109, 0.3651, 0.6498], ["O", 0.0267, 0.6684, 0.8758], ["O", 0.7711, 0.5768, 0.7874], ["Be", 0.1963, 0.7844, 0.8069], ["Be", 0.0487, 0.8964, 0.6672], ["Be", 0.8823, 0.0425, 0.6649], ["O", 0.5259, 0.6916, 0.9193], ["O", 0.4956, 0.8809, 0.6909], ["Be", 0.4554, 0.6996, 0.89], ["O", 0.9966, 0.5042, 0.9632], ["O", 0.4869, 0.5015, 0.7946], ["O", 0.6064, 0.9725, 0.9207], ["O", 0.2473, 0.3517, 0.8482], ["Be", 0.1823, 0.5874, 0.8211], ["O", 0.9495, 0.3551, 0.7035], ["Be", 0.9638, 0.1014, 0.7249], ["Be", 0.4032, 0.8265, 0.8523], ["Be", 0.317, 0.5429, 0.7407], ["O", 0.6, 0.3387, 0.8167], ["Be", 0.6219, 0.4811, 0.7993], ["O", 0.5048, 0.4149, 0.8664], ["Be", 0.3759, 0.1737, 0.6816], ["Be", 0.4006, 0.0656, 0.9492], ["O", 0.4955, 0.4828, 0.9629], ["O", 0.0194, 0.2122, 0.8739], ["Be", 0.6596, 0.0635, 0.9491], ["O", 0.2527, 0.7535, 0.8374], ["O", 0.6962, 0.0401, 0.7915], ["O", 0.5069, 0.0239, 0.6475], ["O", 0.6551, 0.3554, 0.9652]]}, "structure_after_r2scan": {"lattice_angstrom": [[9.228, 5.328, 0.0], [-9.228, 5.328, 0.0], [0.0, 0.0, 44.797]], "sites_fractional": [["Si", 0.9994, 0.5008, 0.61], ["Si", 0.1645, 0.8372, 0.6136], ["Si", 0.9957, 0.9944, 0.612], ["Si", 0.1746, 0.3375, 0.6132], ["Si", 0.3384, 0.6658, 0.6128], ["Si", 0.3351, 0.1666, 0.6115], ["Si", 0.5019, 0.4997, 0.6121], ["Si", 0.6681, 0.8358, 0.6122], ["Si", 0.5018, 0.0032, 0.6113], ["Si", 0.6699, 0.3362, 0.6093], ["Si", 0.8345, 0.665, 0.6095], ["Si", 0.8378, 0.1652, 0.6126], ["C", 0.17, 0.669, 0.6], ["C", 0.3339, 0.0001, 0.5981], ["C", 0.1658, 0.1654, 0.5992], ["C", 0.3365, 0.5016, 0.5972], ["C", 0.5005, 0.8345, 0.5983], ["C", 0.5016, 0.3331, 0.5972], ["C", 0.6679, 0.6679, 0.5985], ["C", 0.8336, 0.999, 0.5972], ["C", 0.6706, 0.1683, 0.5982], ["C", 0.8351, 0.5006, 0.5952], ["C", 0.9993, 0.832, 0.5969], ["C", 0.0045, 0.3351, 0.599], ["Si", 0.1677, 0.6674, 0.5564], ["Si", 0.333, 0.9999, 0.5559], ["Si", 0.166, 0.1664, 0.5563], ["Si", 0.3337, 0.5003, 0.5556], ["Si", 0.4998, 0.8332, 0.5559], ["Si", 0.5, 0.3331, 0.5554], ["Si", 0.6667, 0.6671, 0.5558], ["Si", 0.8332, 0.9995, 0.5556], ["Si", 0.6674, 0.1667, 0.5557], ["Si", 0.8336, 0.5001, 0.5543], ["Si", 0.9998, 0.8332, 0.5553], ["Si", 0.0012, 0.3334, 0.5561], ["C", 0.1667, 0.5, 0.5416], ["C", 0.3333, 0.8333, 0.5416], ["C", 0.1667, 1.0, 0.5416], ["C", 0.3333, 0.3333, 0.5416], ["C", 0.5, 0.6667, 0.5416], ["C", 0.5, 0.1667, 0.5416], ["C", 0.6667, 0.5, 0.5416], ["C", 0.8333, 0.8333, 0.5416], ["C", 0.6667, 1.0, 0.5416], ["C", 0.8333, 0.3333, 0.5416], ["C", 0.0, 0.6667, 0.5416], ["C", 0.0, 0.1667, 0.5416], ["Si", 0.1667, 0.5, 0.4993], ["Si", 0.3333, 0.8333, 0.4993], ["Si", 0.1667, 1.0, 0.4993], ["Si", 0.3333, 0.3333, 0.4993], ["Si", 0.5, 0.6667, 0.4993], ["Si", 0.5, 0.1667, 0.4993], ["Si", 0.6667, 0.5, 0.4993], ["Si", 0.8333, 0.8333, 0.4993], ["Si", 0.6667, 1.0, 0.4993], ["Si", 0.8333, 0.3333, 0.4993], ["Si", 0.0, 0.6667, 0.4993], ["Si", 0.0, 0.1667, 0.4993], ["C", 0.1667, 0.6667, 0.4853], ["C", 0.3333, 0.0, 0.4853], ["C", 0.1667, 0.1667, 0.4853], ["C", 0.3333, 0.5, 0.4853], ["C", 0.5, 0.8333, 0.4853], ["C", 0.5, 0.3333, 0.4853], ["C", 0.6667, 0.6667, 0.4853], ["C", 0.8333, 0.0, 0.4853], ["C", 0.6667, 0.1667, 0.4853], ["C", 0.8333, 0.5, 0.4853], ["C", 0.0, 0.8333, 0.4853], ["C", 0.0, 0.3333, 0.4853], ["Si", 0.1667, 0.6667, 0.4431], ["Si", 0.3333, 0.0, 0.4431], ["Si", 0.1667, 0.1667, 0.4431], ["Si", 0.3333, 0.5, 0.4431], ["Si", 0.5, 0.8333, 0.4431], ["Si", 0.5, 0.3333, 0.4431], ["Si", 0.6667, 0.6667, 0.4431], ["Si", 0.8333, 0.0, 0.4431], ["Si", 0.6667, 0.1667, 0.4431], ["Si", 0.8333, 0.5, 0.4431], ["Si", 0.0, 0.8333, 0.4431], ["Si", 0.0, 0.3333, 0.4431], ["C", 1.0, 0.5, 0.4292], ["C", 0.1667, 0.8333, 0.4292], ["C", 0.0, 0.0, 0.4292], ["C", 0.1667, 0.3333, 0.4292], ["C", 0.3333, 0.6667, 0.4292], ["C", 0.3333, 0.1667, 0.4292], ["C", 0.5, 0.5, 0.4292], ["C", 0.6667, 0.8333, 0.4292], ["C", 0.5, 1.0, 0.4292], ["C", 0.6667, 0.3333, 0.4292], ["C", 0.8333, 0.6667, 0.4292], ["C", 0.8333, 0.1667, 0.4292], ["Si", 1.0, 0.5, 0.3869], ["Si", 0.1667, 0.8333, 0.3869], ["Si", 0.0, 0.0, 0.3869], ["Si", 0.1667, 0.3333, 0.3869], ["Si", 0.3333, 0.6667, 0.3869], ["Si", 0.3333, 0.1667, 0.3869], ["Si", 0.5, 0.5, 0.3869], ["Si", 0.6667, 0.8333, 0.3869], ["Si", 0.5, 1.0, 0.3869], ["Si", 0.6667, 0.3333, 0.3869], ["Si", 0.8333, 0.6667, 0.3869], ["Si", 0.8333, 0.1667, 0.3869], ["C", 0.1667, 0.6667, 0.3728], ["C", 0.3333, 0.0, 0.3728], ["C", 0.1667, 0.1667, 0.3728], ["C", 0.3333, 0.5, 0.3728], ["C", 0.5, 0.8333, 0.3728], ["C", 0.5, 0.3333, 0.3728], ["C", 0.6667, 0.6667, 0.3728], ["C", 0.8333, 0.0, 0.3728], ["C", 0.6667, 0.1667, 0.3728], ["C", 0.8333, 0.5, 0.3728], ["C", 0.0, 0.8333, 0.3728], ["C", 0.0, 0.3333, 0.3728], ["H", 0.1667, 0.6667, 0.349], ["H", 0.3333, 0.0, 0.349], ["H", 0.1667, 0.1667, 0.349], ["H", 0.3333, 0.5, 0.349], ["H", 0.5, 0.8333, 0.349], ["H", 0.5, 0.3333, 0.349], ["H", 0.6667, 0.6667, 0.349], ["H", 0.8333, 0.0, 0.349], ["H", 0.6667, 0.1667, 0.349], ["H", 0.8333, 0.5, 0.349], ["H", 0.0, 0.8333, 0.349], ["H", 0.0, 0.3333, 0.349], ["Si", 0.9952, 0.497, 0.0], ["Si", 0.1623, 0.8308, 0.0025], ["Si", 0.9987, 0.9965, 0.0008], ["Si", 0.1663, 0.328, 0.9985], ["Si", 0.3235, 0.6592, 0.9981], ["Si", 0.3356, 0.1654, 0.0008], ["Si", 0.4961, 0.4954, 0.9993], ["Si", 0.6652, 0.8377, 0.9993], ["Si", 0.5003, 0.001, 0.002], ["Si", 0.6653, 0.336, 0.0001], ["Si", 0.8333, 0.6661, 0.0019], ["Si", 0.8327, 0.1708, 0.9983], ["C", 0.1623, 0.6647, 0.014], ["C", 0.3308, 0.9969, 0.0145], ["C", 0.1661, 0.1622, 0.0134], ["C", 0.3315, 0.4978, 0.0132], ["C", 0.4945, 0.8292, 0.0131], ["C", 0.4981, 0.3328, 0.015], ["C", 0.6645, 0.667, 0.0121], ["C", 0.8345, 0.0027, 0.013], ["C", 0.6671, 0.1687, 0.0144], ["C", 0.8319, 0.4998, 0.0144], ["C", 0.9977, 0.8322, 0.0159], ["C", 0.0001, 0.3323, 0.0132], ["Si", 0.166, 0.666, 0.0562], ["Si", 0.3329, 0.9994, 0.0567], ["Si", 0.1665, 0.166, 0.056], ["Si", 0.333, 0.4996, 0.0555], ["Si", 0.4985, 0.8317, 0.0557], ["Si", 0.4994, 0.3333, 0.0564], ["Si", 0.6657, 0.6666, 0.0556], ["Si", 0.8339, 0.0011, 0.0557], ["Si", 0.6674, 0.1675, 0.0562], ["Si", 0.8331, 0.4996, 0.0564], ["Si", 0.9996, 0.8332, 0.0573], ["Si", 0.9999, 0.3328, 0.0556], ["C", 0.1667, 0.5, 0.0701], ["C", 0.3333, 0.8333, 0.0701], ["C", 0.1667, 1.0, 0.0701], ["C", 0.3333, 0.3333, 0.0701], ["C", 0.5, 0.6667, 0.0701], ["C", 0.5, 0.1667, 0.0701], ["C", 0.6667, 0.5, 0.0701], ["C", 0.8333, 0.8333, 0.0701], ["C", 0.6667, 1.0, 0.0701], ["C", 0.8333, 0.3333, 0.0701], ["C", 0.0, 0.6667, 0.0701], ["C", 0.0, 0.1667, 0.0701], ["Si", 0.1667, 0.5, 0.1124], ["Si", 0.3333, 0.8333, 0.1124], ["Si", 0.1667, 1.0, 0.1124], ["Si", 0.3333, 0.3333, 0.1124], ["Si", 0.5, 0.6667, 0.1124], ["Si", 0.5, 0.1667, 0.1124], ["Si", 0.6667, 0.5, 0.1124], ["Si", 0.8333, 0.8333, 0.1124], ["Si", 0.6667, 1.0, 0.1124], ["Si", 0.8333, 0.3333, 0.1124], ["Si", 0.0, 0.6667, 0.1124], ["Si", 0.0, 0.1667, 0.1124], ["C", 0.1667, 0.6667, 0.1265], ["C", 0.3333, 0.0, 0.1265], ["C", 0.1667, 0.1667, 0.1265], ["C", 0.3333, 0.5, 0.1265], ["C", 0.5, 0.8333, 0.1265], ["C", 0.5, 0.3333, 0.1265], ["C", 0.6667, 0.6667, 0.1265], ["C", 0.8333, 0.0, 0.1265], ["C", 0.6667, 0.1667, 0.1265], ["C", 0.8333, 0.5, 0.1265], ["C", 0.0, 0.8333, 0.1265], ["C", 0.0, 0.3333, 0.1265], ["Si", 0.1667, 0.6667, 0.1686], ["Si", 0.3333, 0.0, 0.1686], ["Si", 0.1667, 0.1667, 0.1686], ["Si", 0.3333, 0.5, 0.1686], ["Si", 0.5, 0.8333, 0.1686], ["Si", 0.5, 0.3333, 0.1686], ["Si", 0.6667, 0.6667, 0.1686], ["Si", 0.8333, 0.0, 0.1686], ["Si", 0.6667, 0.1667, 0.1686], ["Si", 0.8333, 0.5, 0.1686], ["Si", 0.0, 0.8333, 0.1686], ["Si", 0.0, 0.3333, 0.1686], ["C", 1.0, 0.5, 0.1826], ["C", 0.1667, 0.8333, 0.1826], ["C", 0.0, 0.0, 0.1826], ["C", 0.1667, 0.3333, 0.1826], ["C", 0.3333, 0.6667, 0.1826], ["C", 0.3333, 0.1667, 0.1826], ["C", 0.5, 0.5, 0.1826], ["C", 0.6667, 0.8333, 0.1826], ["C", 0.5, 1.0, 0.1826], ["C", 0.6667, 0.3333, 0.1826], ["C", 0.8333, 0.6667, 0.1826], ["C", 0.8333, 0.1667, 0.1826], ["Si", 1.0, 0.5, 0.2248], ["Si", 0.1667, 0.8333, 0.2248], ["Si", 0.0, 0.0, 0.2248], ["Si", 0.1667, 0.3333, 0.2248], ["Si", 0.3333, 0.6667, 0.2248], ["Si", 0.3333, 0.1667, 0.2248], ["Si", 0.5, 0.5, 0.2248], ["Si", 0.6667, 0.8333, 0.2248], ["Si", 0.5, 1.0, 0.2248], ["Si", 0.6667, 0.3333, 0.2248], ["Si", 0.8333, 0.6667, 0.2248], ["Si", 0.8333, 0.1667, 0.2248], ["C", 0.1667, 0.6667, 0.2389], ["C", 0.3333, 0.0, 0.2389], ["C", 0.1667, 0.1667, 0.2389], ["C", 0.3333, 0.5, 0.2389], ["C", 0.5, 0.8333, 0.2389], ["C", 0.5, 0.3333, 0.2389], ["C", 0.6667, 0.6667, 0.2389], ["C", 0.8333, 0.0, 0.2389], ["C", 0.6667, 0.1667, 0.2389], ["C", 0.8333, 0.5, 0.2389], ["C", 0.0, 0.8333, 0.2389], ["C", 0.0, 0.3333, 0.2389], ["H", 0.1667, 0.6667, 0.2628], ["H", 0.3333, 0.0, 0.2628], ["H", 0.1667, 0.1667, 0.2628], ["H", 0.3333, 0.5, 0.2628], ["H", 0.5, 0.8333, 0.2628], ["H", 0.5, 0.3333, 0.2628], ["H", 0.6667, 0.6667, 0.2628], ["H", 0.8333, 0.0, 0.2628], ["H", 0.6667, 0.1667, 0.2628], ["H", 0.8333, 0.5, 0.2628], ["H", 0.0, 0.8333, 0.2628], ["H", 0.0, 0.3333, 0.2628], ["O", 0.4813, 0.6185, 0.8613], ["O", 0.2568, 0.1554, 0.8908], ["O", 0.8598, 0.0536, 0.6953], ["Be", 0.452, 0.9087, 0.9074], ["Be", 0.3669, 0.3433, 0.6603], ["O", 0.3845, 0.7775, 0.8872], ["Be", 0.7913, 0.5368, 0.7519], ["O", 0.1055, 0.2241, 0.7253], ["O", 0.411, 0.0564, 0.6948], ["Be", 0.9139, 0.3432, 0.9358], ["P", 0.9504, 0.8227, 0.7317], ["O", 0.6963, 0.3651, 0.6464], ["O", 0.9131, 0.1887, 0.7631], ["O", 0.8125, 0.6774, 0.7346], ["O", 0.7238, 0.6257, 0.8418], ["O", 0.97, 0.4996, 0.6469], ["O", 0.3819, 0.0128, 0.9151], ["Be", 0.9178, 0.6635, 0.8966], ["Be", 0.8581, 0.0849, 0.8615], ["Be", 0.4865, 0.2521, 0.8471], ["Be", 0.7544, 0.3433, 0.8225], ["Be", 0.4946, 0.3888, 0.7241], ["O", 0.6732, 0.1497, 0.69], ["O", 0.0921, 0.0543, 0.8368], ["O", 0.7931, 0.3289, 0.9132], ["P", 0.4528, 0.6048, 0.7939], ["Be", 0.9328, 0.9435, 0.8267], ["O", 0.5869, 0.7349, 0.8096], ["Be", 0.6031, 0.0676, 0.8565], ["Be", 0.8125, 0.6717, 0.8107], ["Be", 0.2081, 0.993, 0.8336], ["Be", 0.4947, 0.1663, 0.9003], ["O", 0.5074, 0.0173, 0.9653], ["Be", 0.0569, 0.8607, 0.7856], ["O", 0.9983, 0.9631, 0.9629], ["Be", 0.5769, 0.2522, 0.7526], ["Be", 0.8925, 0.4316, 0.7158], ["P", 0.5266, 0.0246, 0.6829], ["Be", 0.2117, 0.2061, 0.8191], ["Be", 0.776, 0.2846, 0.8793], ["Be", 0.1436, 0.1599, 0.8667], ["O", 0.9683, 0.9661, 0.6485], ["P", 0.9985, 0.8253, 0.9512], ["Be", 0.7049, 0.4083, 0.9181], ["Be", 0.0512, 0.5189, 0.7648], ["Be", 0.4507, 0.5272, 0.9335], ["O", 0.9211, 0.8286, 0.8047], ["Be", 0.3326, 0.2837, 0.7685], ["O", 0.0096, 0.8497, 0.6993], ["O", 0.6708, 0.8715, 0.9638], ["O", 0.2889, 0.6336, 0.9623], ["O", 0.9186, 0.4954, 0.7467], ["Be", 0.5127, 0.788, 0.6652], ["O", 0.8643, 0.6902, 0.9646], ["O", 0.8316, 0.5001, 0.6924], ["Be", 0.0867, 0.266, 0.7628], ["Be", 0.6808, 0.5104, 0.8675], ["O", 0.6642, 0.8471, 0.649], ["O", 0.342, 0.1855, 0.6479], ["O", 0.3173, 0.5556, 0.812], ["Be", 0.1009, 0.333, 0.8568], ["Be", 0.3997, 0.4506, 0.8541], ["O", 0.1094, 0.606, 0.7939], ["O", 0.4355, 0.6416, 0.7621], ["O", 0.8153, 0.1749, 0.9614], ["O", 0.757, 0.1431, 0.8673], ["O", 0.1459, 0.853, 0.6485], ["O", 0.5332, 0.1588, 0.8685], ["O", 0.3323, 0.4075, 0.914], ["Be", 0.5051, 0.3253, 0.9524], ["Be", 0.0893, 0.3688, 0.7179], ["O", 0.3699, 0.394, 0.742], ["O", 0.2628, 0.4753, 0.7025], ["O", 0.5226, 0.3036, 0.9176], ["O", 0.4255, 0.2045, 0.7686], ["O", 0.169, 0.3093, 0.9634], ["Be", 0.2733, 0.5066, 0.669], ["O", 0.9963, 0.8102, 0.918], ["O", 0.6288, 0.397, 0.7367], ["O", 0.3652, 0.1653, 0.9642], ["Be", 0.3893, 0.3136, 0.8976], ["O", 0.0789, 0.4106, 0.9235], ["O", 0.1885, 0.8965, 0.8054], ["O", 0.4929, 0.485, 0.6479], ["O", 0.0745, 0.4526, 0.8469], ["O", 0.3435, 0.1586, 0.8269], ["Be", 0.1379, 0.5305, 0.9477], ["O", 0.8232, 0.2726, 0.8052], ["Be", 0.6218, 0.689, 0.8416], ["O", 0.3595, 0.6603, 0.6503], ["O", 0.8359, 0.6386, 0.6468], ["Be", 0.1648, 0.7606, 0.863], ["Be", 0.2647, 0.3229, 0.7138], ["Be", 0.8394, 0.186, 0.6873], ["Be", 0.6057, 0.8243, 0.9328], ["Be", 0.446, 0.1869, 0.8008], ["O", 0.5369, 0.9267, 0.8395], ["O", 0.2124, 0.919, 0.8651], ["O", 0.6719, 0.1853, 0.7588], ["O", 0.848, 0.1482, 0.6479], ["O", 0.1415, 0.8359, 0.9644], ["O", 0.1421, 0.4435, 0.7519], ["O", 0.7556, 0.5514, 0.8999], ["O", 0.0673, 0.8288, 0.7529], ["Be", 0.1829, 0.3523, 0.9301], ["Be", 0.6594, 0.918, 0.8191], ["O", 0.8028, 0.4063, 0.8549], ["O", 0.8004, 0.9461, 0.8408], ["O", 0.1904, 0.2387, 0.7857], ["P", 0.7751, 0.1627, 0.779], ["O", 0.9262, 0.9464, 0.7411], ["Be", 0.971, 0.5009, 0.859], ["Be", 0.2564, 0.0141, 0.8915], ["P", 0.8332, 0.5002, 0.6597], ["O", 0.383, 0.3003, 0.6948], ["O", 0.2119, 0.3598, 0.6496], ["O", 0.0213, 0.644, 0.8762], ["O", 0.7673, 0.5463, 0.7887], ["Be", 0.1916, 0.7579, 0.8068], ["Be", 0.0375, 0.8793, 0.6668], ["Be", 0.8453, 0.0032, 0.6634], ["O", 0.5278, 0.6767, 0.9197], ["O", 0.4992, 0.8743, 0.6911], ["Be", 0.4538, 0.678, 0.89], ["O", 0.9905, 0.4922, 0.9635], ["O", 0.4847, 0.4763, 0.7973], ["O", 0.6037, 0.958, 0.9197], ["O", 0.2416, 0.3251, 0.8474], ["Be", 0.1782, 0.5621, 0.8214], ["O", 0.9491, 0.3384, 0.7019], ["Be", 0.9537, 0.0759, 0.7223], ["Be", 0.3982, 0.8037, 0.852], ["Be", 0.3122, 0.5156, 0.7424], ["O", 0.5933, 0.3073, 0.8164], ["Be", 0.6157, 0.451, 0.7997], ["O", 0.5001, 0.3882, 0.8659], ["Be", 0.373, 0.1608, 0.6808], ["Be", 0.4003, 0.0535, 0.9491], ["O", 0.4919, 0.4709, 0.9626], ["O", 0.013, 0.1857, 0.8734], ["Be", 0.6636, 0.039, 0.9497], ["O", 0.2466, 0.7281, 0.8377], ["O", 0.6953, 0.0087, 0.7906], ["O", 0.5026, 0.012, 0.6476], ["O", 0.6571, 0.3533, 0.9644]]}, "definitions": "The barrier for holes is the channel's valence edge less the insulator's, and that for electrons is the insulator's conduction edge less the channel's. By our own rule, the glass's valence edge passes over one filled level for every 20 anions, which in oxides usually puts it 0.2 to 0.7 eV under the highest, and with nitrogen can put it further. Its conduction edge passes over up to as many empty levels that are spread over fewer than ten atoms.", "run_times": ["r²SCAN and HSE06 on the channel's crystal (8 atoms): 8 s on 16 vCPUs (Intel Xeon).", "melt, quench and vibrations of the glass with PET-MAD, 6 runs (139 atoms): 3,218 to 3,987 s each on 4 vCPUs (AMD EPYC).", "r²SCAN relaxation of the glass in the DFT code, 6 runs (139 atoms): 128 to 317 s each on 16 vCPUs (Intel Xeon).", "levels of the glass in the DFT code, once with HSE06 and twice with dielectric-dependent PBE0, 6 runs (139 atoms): 158 to 400 s each on 16 vCPUs (AMD EPYC, Intel Xeon).", "melt and quench of the insulator on the channel with PET-MAD, 10 runs (313 atoms): 1,181 to 5,265 s each on 16 vCPUs (AMD EPYC, Intel Xeon).", "r²SCAN relaxation of the stack in the DFT code, 10 runs (409 atoms): 209 to 501 s each on 16 vCPUs (Intel Xeon)."]}